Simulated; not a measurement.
{"formula": "ZrO2", "space_group": "P2_1/c", "property": "point defect", "of": {"defect": "Ag on Zr's site"}, "method": {"name": "HSE06 supercell at one k-point, with the atoms relaxed from where r²SCAN left them after a search in PBEsol, and corrected for its size, with r²SCAN's changes of energy in a larger supercell of 144 atoms", "program": "VASP 6.6.1, with our DFT code for the band gap and the permittivities, and pydefect 0.10.1 for the correction", "known_error": "Twelve levels of V to Ni in five semiconductors, none an oxide or halide, lay 0.2 eV too near the valence band on average and up to 0.75; those tests had no larger supercell, no relaxation in the hybrid and no 4d or 5d guest. This method failed a later check on impurities of many sorts, though it would have passed without the cases in Ge. It missed 11 of 52 measured levels, and we allowed at most a fifth. With each missed one put at a band edge, it was off by 17% of the gap on average, and a guess of mid-gap by 24%. That leaves out 54 more, which it hadn't settled or hadn't been run for. Of the 33 in hosts other than Ge it missed 2, and was off by 9%, against that guess's 24%."}, "notes": ["Charges from +1 to −3 were calculated, in a supercell of 72 atoms whose images lie 9.6 Å apart. There, at one mean-value k-point, away from Γ, VASP relaxed 55 defect structures with PBEsol, and then, with r²SCAN, the best at each charge that the defect held. A relaxation stops, often at its first step in the second functional, once it is predicted to gain under 4 meV more in the first or 8 meV in the second, and that gain is counted. One that runs out of steps may have up to 50 meV left. The size correction (after Kumagai and Oba) uses a static permittivity of 17 to 23 by axis.", "Where Ag has a partly filled d or f shell, its levels are less sure, since its starting structures and spins come from semilocal functionals, and a hybrid too can misplace such a shell.", "Each charge's spin was chosen at a k-point that splits degenerate levels, and in PBEsol unless another came close there, so a higher one may be the true one. Only the nearest neighbours are listed, so longer bonds may be left out.", "The remaining notes are on the crystal's structure and ground state.", "The gap in r²SCAN is typically 20 to 30% too narrow, by our tests."], "caution": "Some of these results are doubtful; see the notes after them.", "structure": {"cell": {"a": 5.154, "b": 5.225, "c": 5.332, "beta": 99.41}, "sites": [["Zr", "4e", 0.2239, 0.0422, 0.2903], ["O", "4e", 0.0503, 0.7427, 0.5222], ["O", "4e", 0.4313, 0.1674, 0.6551]], "relaxed_in": "r²SCAN", "starting_structure": "a measured one from the Crystallography Open Database"}, "values": {"host_band_gap_eV": 5.26, "stable_charges": [1, 0, -1, -2, -3], "transition_levels": [{"charges": "+1/0", "above_valence_band_eV": 0.65, "below_conduction_band_eV": 4.61}, {"charges": "0/-1", "above_valence_band_eV": 0.79, "below_conduction_band_eV": 4.46}, {"charges": "-1/-2", "above_valence_band_eV": 2.03, "below_conduction_band_eV": 3.23}, {"charges": "-2/-3", "above_valence_band_eV": 2.83, "below_conduction_band_eV": 2.43}], "capture_of_a_carrier": {"charge_before": -3, "captures": "hole", "zero_phonon_line_eV": 2.83, "relaxation_energy_eV": 1.1, "mean_phonon_energy_meV": 57, "huang_rhys_factor": 19.2, "classical_barrier_to_nonradiative_capture_eV": 0.68, "emission_peak_if_radiative_eV": 1.73, "emission_width_at_300_K_eV": 0.66}}, "ground_state": {"method": "r²SCAN", "program": "our DFT code", "energy_above_hull_meV_per_atom": 0, "magnetic_order": "none"}, "notes_on_the_results": {"notes": ["VASP then relaxed the perfect cell and five of the defect's structures in HSE06, on the same lattice. The perfect cell's atoms moved by up to 0.01 Å, which gained 0.03 eV, and the defect's structures were given the same moves beforehand. The valence-band top is the perfect cell's highest level, moved by r²SCAN's step from its k-point to the true top. The gap of 5.26 eV is HSE06's by our DFT code on r²SCAN's structure, plus the 0.05 eV by which relaxing widened it at the cell's k-point.", "With r²SCAN, VASP also relaxed the states that are stable or nearly so in a larger supercell, of 144 atoms whose images lie 12.5 Å apart, and corrected them likewise. That changed their energies by +0.05 eV at +1, +0.05 eV at 0, +0.04 eV at −1, +0.03 eV at −2 and +0.04 eV at −3. HSE06 wasn't run in that cell, and its energies at those charges are given the same changes.", "As the Fermi level rises through the gap, the defect's charge goes from +1 to 0, then −1, then −2, then −3. (+1/0) lies 0.65 eV above the valence-band top and 4.61 eV below the conduction-band bottom. (0/−1) lies 0.79 eV above the valence-band top and 4.46 eV below the conduction-band bottom. (−1/−2) lies 2.03 eV above the valence-band top and 3.23 eV below the conduction-band bottom. (−2/−3) lies 2.83 eV above the valence-band top and 2.43 eV below the conduction-band bottom.", "Counting from the valence-band top, the study from r²SCAN's energies, in HSE06's gap of 5.21 eV on r²SCAN's structure, has (+1/0) at 0.98 eV; (0/−1) at 1.10 eV; (−1/−2) at 2.26 eV; (−2/−3) at 2.94 eV.", "At a charge of −3, it has 7 O at 2.26 to 2.52 Å, where Zr had 7 O at 2.05 to 2.27 Å. At a charge of −2, with one unpaired electron and 52% of the atoms' spin on one Ag, it has 4 O at 2.07 to 2.22 Å, where Zr had 7 O at 2.05 to 2.27 Å (of which 3 O are now 2.73 to 2.82 Å away), and lies 0.5 Å off the site. At a charge of −1, it has 4 O at 1.95 to 2.02 Å, where Zr had 7 O at 2.05 to 2.27 Å (of which 3 O are now 2.87 to 2.98 Å away), and lies 0.7 Å off the site. At a charge of 0, with one unpaired electron and 66% of the atoms' spin on one O and one Ag, it has 6 O at 1.96 to 2.27 Å, where Zr had 7 O at 2.05 to 2.27 Å (of which 1 O is now 2.82 Å away), and lies 0.3 Å off the site. At a charge of +1, it has 6 O at 1.95 to 2.13 Å, where Zr had 7 O at 2.05 to 2.27 Å (of which 1 O is now 2.85 Å away), and lies 0.3 Å off the site.", "The defect's own relaxation in HSE06 gained 0.05 eV at +1, 0.05 eV at 0, 0.02 eV at −1, 0.01 eV at −2 and 0.01 eV at −3.", "At a charge of −3 the defect can capture a hole from the valence-band top, which frees 2.83 eV. The atoms then move, by 5.0 amu^½ Å in mass-weighted distance, and give 1.10 eV to phonons, so the emission peaks at 1.73 eV. Of that relaxation, 0.34 eV is the correction for the cell's size, mostly for the ions' polarisation beyond it. The motion and its forces are only those within the cell. By the forces that set off that motion, the phonons' mean energy is 57 meV, and so the Huang–Rhys factor is 19. That makes the band 0.59 eV wide at half its height in the cold, and 0.66 eV at 300 K. The two states' parabolas cross 0.68 eV up, which is the classical barrier to capture without light. Any error in HSE06's gap passes into these energies. Stiff modes rule the phonons' mean energy, so the Huang–Rhys factor is a lower bound. This isn't the light of a transition within Ag's own d or f shells, which wasn't calculated. In our one test, HSE06 put the emission of C in GaN 0.6 eV too low.", "The charge 0 is stable by only 0.07 eV, which is within this method's error, so it may not be stable at all. HSE06 often makes so wide a gap too narrow, by a few tenths of an eV or, in the widest, by over 2 eV, so levels may lie further from one edge or both than is given, and one just inside the true gap may be missed.", "The functionals r²SCAN, HSE06 and DD-RSH-CAM agree that this defect can turn positive (a donor level) or negative (an acceptor level), and that it is stable at a charge of +1, 0, −1, −2 and −3. A level counts here however deep it is, and needn't dope the crystal. Of the levels that can be compared, (0/−1) differs most: r²SCAN, HSE06 and DD-RSH-CAM put it 21%, 15% and 24% of the way up their gaps, and differ by 9% of the gap. These results aren't independent: each hybrid starts from r²SCAN's structures and spins and tries no other charge, and r²SCAN takes HSE06's band edges.", "Across a series of dopants on Zr's site in this crystal, r²SCAN, HSE06 and DD-RSH-CAM mostly agree on the trend of the levels that all three give as values. Among 13 dopants, 30 pairs of those levels have the same charges and lie at least 5% of the gap apart in some functional, and all three put 29 of these pairs in the same order. That leaves out any level that one of them doesn't settle, on which they may agree less. On whether a dopant can turn positive, negative, both or neither anywhere in the gap, they agree for 10 of the 10 whose stable charges all three give."]}, "run_times": {"this_property": ["Our DFT code, r²SCAN single point (12 atoms, 72 k-points): 8 s on 4 vCPUs (AMD EPYC).", "Our DFT code, HSE06 single point with band energies (12 atoms, 40 k-points, bands at 5 k-points): 29 s on 16 vCPUs (AMD EPYC).", "Our DFT code, r²SCAN single point with band energies (12 atoms, 126 k-points, bands at 4 k-points): 7 s on 4 vCPUs (AMD EPYC).", "Our DFT code, r²SCAN DFPT Γ-point phonons, permittivity and Born charges with their ground state (12 atoms, 72 k-points, further k-points of its own for the field's response): 28 s on 16 vCPUs (Intel Xeon).", "pydefect, finite-size charge corrections, 67 runs: 1 to 3 s each on 4 vCPUs, summing to 2.5 min.", "Its runs, timed or not, include those on the perfect crystal, and the semilocal search for the defect's structures."]}}